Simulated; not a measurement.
{"formula": "GeSe2F5", "space_group": "C2/m", "property": "electric field gradients and quadrupole couplings", "method": {"name": "r²SCAN+rVV10", "program": "dft", "known_error": "In our tests on 74 crystals, 83 quadrupole couplings of various elements lay typically 10% from the measured ones, and within 25% four times in five, though small ones can be far off."}, "notes": ["The gradients are for atoms at rest. Vzz is the tensor's principal value of largest size. A coupling is the size of eQVzz/h, for the isotope's tabulated quadrupole moment Q (Stone, IAEA, INDC(NDS)-0833, 2021). A site's number counts its element's sites in the structure's order."], "caution": "Some of these results are doubtful; see the notes after them.", "values": {"sites": {"Ge": {"Vzz_1e21_V_per_m2": 13.3, "asymmetry": 0.49, "Vzz_axis": "along b (towards a neighbouring F)", "isotope": "73Ge", "quadrupole_coupling_size_MHz": 62.9, "highest_NQR_line_MHz": 10.3}, "Se": {"Vzz_1e21_V_per_m2": -39.7, "asymmetry": 0.54}, "F1": {"Vzz_1e21_V_per_m2": 18.6, "asymmetry": 0.06}, "F2": {"Vzz_1e21_V_per_m2": 14.9, "asymmetry": 0.0}, "F3": {"Vzz_1e21_V_per_m2": 13.3, "asymmetry": 0.01}}}, "structure": {"cell": {"a": 11.262, "b": 3.668, "c": 6.197, "beta": 94.84}, "sites": [["Ge", "2a", 0, 0, 0], ["Se", "4i", 0.2857, 0, 0.6095], ["F", "2b", 0, 0.5, 0], ["F", "4i", 0.021, 0, 0.7233], ["F", "4i", 0.1575, 0, 0.0686]], "relaxed_in": "r²SCAN+rVV10", "starting_structure": "a calculated one from the Alexandria database"}, "ground_state": {"method": "r²SCAN+rVV10", "program": "dft", "energy_above_hull_meV_per_atom": 32, "magnetic_order": "none"}, "notes_on_the_results": {"notes": ["By Löwdin's projections, Ge's p orbital along the axis of Vzz holds 0.45 electrons, and the two across it 0.47 each on average. These counts move charge from anions to cations, so they compare only between sites with like neighbours, and to about 0.03 electron. In our tests an imbalance of under 0.2 electron followed the gradient poorly.", "At Se, F1, F2 and F3, a coarser mesh of k-points may change the gradient by up to a quarter, or by 0.04 × 10²¹ V/m² where it is small.", "The remaining notes are on the crystal's structure and ground state.", "The crystal's relaxation began in space group P-1 with 8 atoms in the primitive cell, and ended within 0.03 Å of the higher symmetry of space group C2/m.", "In our runs, under 1% of the halogen-rich crystals that began from a measured structure were metals without moments. So the real crystal may distort, split its valences or take moments, and have a gap, though HSE06 seldom opened one in such a metal's own structure."]}, "run_times": {"this_property": ["r²SCAN+rVV10 single point with electric field gradients, 2 runs (8 atoms): 23 s (1,584 k-points) and 39 s (3,360 k-points) on 16 vCPUs (AMD EPYC).", "r²SCAN+rVV10 single point (8 atoms, 756 k-points): 21 s on 16 vCPUs (AMD EPYC).", "Together these used 22 vCPU-minutes."]}}